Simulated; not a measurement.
{"formula": "KNO3", "space_group": "R3m", "property": "surface energy and band edges", "of": {"face": "(0 1 -1 5)", "terminations": ["KO2, with N at 0.25 Å beneath it as cut", "O, with N at 0.43 Å beneath it as cut"]}, "method": {"name": "r²SCAN on a slab", "program": "dft"}, "notes": ["The cut breaks 13.1 K–O (2.79 to 2.88 Å) bonds per nm², for the two new faces together.", "The slab's two sides differ, so its energy and stress are their means, and any pair of numbers is in the order of the terminations.", "The slab is bare and stoichiometric. A learned potential (PET-OMat) chose its cut.", "The remaining notes are on the crystal's structure and ground state.", "The gap in r²SCAN is typically 20 to 30% too narrow, by our tests."], "caution": "Some of these results are doubtful; see the notes after them.", "values": {"mean_surface_energy_J_per_m2": null, "ionisation_energy_eV": null, "electron_affinity_eV": null}, "structure": {"cell": {"a": 5.446, "c": 8.827}, "sites": [["K", "3a", 0, 0, 0], ["N", "3a", 0, 0, 0.4362], ["O", "9b", 0.1329, 0.8671, 0.4348]], "relaxed_in": "r²SCAN", "starting_structure": "a measured one from the Crystallography Open Database", "slab": {"atoms": 55, "thickness_A": 18.2, "surface_cell": {"a": 5.45, "b": 8.82, "gamma": 72.0}}}, "ground_state": {"method": "r²SCAN", "program": "dft", "energy_above_hull_meV_per_atom": 0, "magnetic_order": "none"}, "notes_on_the_results": {"notes": ["Those differ slightly, which adds to the error of any difference between the runs, and can by itself fail a check.", "As cut, the slab has an electric field inside, from a polar cut or from charge that passes between its sides, and it wasn't relaxed. Another termination of this face needn't have one. Such a field tilts a slab's levels, and makes its energy depend on its thickness. So its figures are unreliable, and none is given as a value."], "on_the_method": {"known_error": "None applies, since it gives no value."}}, "run_times": {"this_property": ["The learned potential PET-OMat, first guess at the structure, which DFT may not use (5 atoms): 11 s on 4 vCPUs (AMD EPYC).", "The learned potential PET-OMat, screening and relaxations of candidate slabs, 5 runs (at most 128 atoms): from 1.9 min (1 face) to 6.2 min (12 faces) on 16 vCPUs (AMD EPYC), summing to 15 min.", "r²SCAN single point, 9 runs: from 13 s (35 atoms, 20 k-points, cell with vacuum) to 2.4 min (70 atoms, 60 k-points, cell with vacuum) on 16 vCPUs (AMD EPYC), summing to 8.6 min.", "r²SCAN single point, 11 runs: from 5 s (5 atoms, 144 k-points) to 73 s (5 atoms, 2,730 k-points) on 4 vCPUs (AMD EPYC), summing to 4.3 min.", "r²SCAN relaxation in a fixed cell, 2 runs (12 k-points, cell with vacuum): 16 s (30 atoms, 5 steps) and 22 s (40 atoms, 6 steps) on 16 vCPUs (AMD EPYC).", "r²SCAN single point with band energies (40 atoms, 15 k-points, bands at 35 k-points, cell with vacuum): 36 s on 16 vCPUs (AMD EPYC).", "r²SCAN single point with band energies, 2 runs (5 atoms, bands at 1 k-point): 5 s (80 k-points) and 5 s (108 k-points) on 4 vCPUs (AMD EPYC).", "HSE06 single point with band energies (5 atoms, 80 k-points, bands at 1 k-point): 7 s on 16 vCPUs (AMD EPYC).", "HSE06 single point (30 atoms, 6 k-points, cell with vacuum): 26 s on 16 vCPUs (AMD EPYC).", "r²SCAN single point (35 atoms, 16 k-points, cell with vacuum): 38 s on 4 vCPUs (AMD EPYC).", "r²SCAN single point (35 atoms, 100 k-points, cell with vacuum): 47 s on 16 vCPUs (AMD EPYC).", "Together these used 7.5 vCPU-hours.", "These runs were for 6 cuts of its faces together."]}}